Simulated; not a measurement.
{"formula": "MoCr4Ir", "space_group": "F-43m", "property": "Mössbauer parameters", "of": {"nucleus": "193Ir"}, "method": {"name": "r²SCAN", "program": "dft", "known_error": "These runs use the DFT code's usual PAW data, as the ground state did."}, "notes": ["The hyperfine field rests on the calculated magnetic order, leaves out its orbital and dipolar parts, which can be as large, and isn't given as a value. It has hardly been tested at this nucleus, and may be several times off.", "Spin–orbit coupling is left out, which can move the gradients at and beside Ir. In our tests it moved some heavy elements' by next to nothing, and Bi's in Bi₂Se₃ by over half.", "The gradients are those of the magnetic state, whose order, uneven filling of the orbitals or slight distortion can give a site a gradient or an asymmetry that the structure's symmetry forbids.", "The remaining notes are on the crystal's structure and ground state.", "r²SCAN puts the magnetic metals Cr, Fe and Co too low in energy beside many of their compounds, so one that has been made can seem unstable, most of all where that element is among its competing phases."], "caution": "The crystal's structure or ground state is in some doubt; see the notes after the results.", "structure": {"cell": {"a": 6.696}, "sites": [["Mo", "4a", 0, 0, 0], ["Cr", "16e", 0.6265, 0.6265, 0.6265], ["Ir", "4c", 0.25, 0.25, 0.25]], "relaxed_in": "r²SCAN", "starting_structure": "a calculated one from the Alexandria database"}, "values": {"sites": {"Ir": {"isomer_shift_mm_per_s": 0.74, "quadrupole_splitting_mm_per_s": -0.02, "Vzz_1e21_V_per_m2": -0.101, "asymmetry": 0, "Vzz_axis": "along ⟨100⟩", "contact_hyperfine_field_T": null}}}, "ground_state": {"method": "r²SCAN", "program": "dft", "energy_above_hull_meV_per_atom": 268, "magnetic_order": "antiferromagnetic", "kind_of_order_is_decided_in_this_method": false}, "notes_on_the_results": {"notes": ["The parameters are for atoms at rest. Velocities are for the γ ray of 73 keV. The splitting has the sign of eQVzz, for the ground level's tabulated quadrupole moment Q of +751 mb (Stone, IAEA, INDC(NDS)-0833, 2021).", "At Ir the calculation gives a contact hyperfine field of zero.", "By Löwdin's projections in the DFT code, Ir's d orbitals hold 7.84 electrons, and dxy + dx²−y² − (dxz + dyz)/2 − dz² is +0.01, with z along the axis of Vzz. These counts move charge from anions to cations, so they compare only between sites with like neighbours, and to about 0.03 electron. A positive imbalance makes Vzz more positive, but uneven p orbitals, which aren't counted, often outweigh it.", "The isomer shift is against Ir metal, from the density at the nucleus by a straight line that is fitted to the measured shifts of 7 sites. So few sites make the known error itself unsure, and five of them are complex ions, which we calculated in salts of our own choice.", "The structure's symmetry would allow no gradient at Ir, but the magnetic order, or a distortion too slight to be shown, breaks that symmetry.", "The remaining notes are on the crystal's structure and ground state.", "The magnetic order is undecided, since the lowest states are too close to rank with confidence. DFT often gives a metal weak moments that the real one lacks, so this one's may not be real.", "In its magnetic order, a distortion strains the crystal by up to 0.5%, which is averaged out in the structure that is given."]}, "run_times": {"this_property": ["r²SCAN single point with electric field gradients (6 atoms, 17×17×17 k-mesh, spin-polarised): 2.7 min on 16 vCPUs (Intel Xeon).", "r²SCAN single point with electric field gradients on a coarser k-mesh as a check (6 atoms, 2,400 k-points, spin-polarised): 5.0 min on 4 vCPUs (Intel Xeon).", "r²SCAN single point (6 atoms, 11×11×11 k-mesh, spin-polarised): 66 s on 16 vCPUs (AMD EPYC).", "Together these used 81 vCPU-minutes."]}}